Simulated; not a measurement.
{"formula": "Cu3SeI", "space_group": "P1", "property": "effective masses", "method": {"name": "r²SCAN+rVV10 without spin–orbit coupling or phonons, as the bare bands' conductivity masses, averaged over each edge's carriers at 300 K", "program": "The DFT code and BoltzTraP2 26.3.1"}, "notes": ["A carrier's mass is the harmonic mean over directions.", "The distance to the next band is the least at one k-point, among the states within 0.1 eV of the edge.", "The remaining notes are on the crystal's structure and ground state.", "r²SCAN binds monovalent Cu in halides too weakly against divalent Cu and the metal, by 0.3 to 0.5 eV for each Cu atom in our tests against measurement. So it makes the real CuCl, CuBr and CuI unstable, and halides with less Cu too stable.", "r²SCAN+rVV10 puts Cu's and Ag's filled d levels too high, so such a compound's gap is typically 0.6 to 1.1 eV too narrow, and can close."], "caution": "Some of these results are doubtful; see the notes after them.", "values": {"electron_mass_mₑ": 0.26, "electron_masses_by_direction_mₑ": {"at 10° from a": 0.19, "at 20° from the normal to the ac plane": 0.26, "at 17° from the normal to the ab plane": 0.46}, "electron_mass_within_layers_mₑ": 0.22, "electron_density_of_states_mass_mₑ": 0.27, "effective_density_of_conduction_states_at_300_K_per_cm3": 3.5e+18, "conduction_bottom_at": "Γ", "distance_to_the_next_conduction_band_eV": 1.81, "hole_mass_mₑ": 0.43, "hole_masses_by_direction_mₑ": {"along a": 0.18, "at 2° from the normal to the ac plane": 0.79, "normal to the ab plane": 26}, "hole_mass_within_layers_mₑ": 0.29, "hole_density_of_states_mass_mₑ": 1.2, "effective_density_of_valence_states_at_300_K_per_cm3": 3.2e+19, "valence_top_at": "Γ", "distance_to_the_next_valence_band_eV": 0.46}, "structure": {"cell": {"a": 3.937, "b": 4.201, "c": 6.998, "alpha": 87.69, "beta": 88.51, "gamma": 62.25}, "sites": [["Cu", "1a", 0, 0, 0], ["Cu", "1a", 0.3026, 0.3734, 0.1124], ["Cu", "1a", 0.6917, 0.6291, 0.8557], ["Se", "1a", 0.6072, 0.748, 0.1908], ["I", "1a", 0.9034, 0.0806, 0.6376]], "relaxed_in": "r²SCAN+rVV10", "starting_structure": "a calculated one from the Alexandria database"}, "ground_state": {"method": "r²SCAN+rVV10", "program": "dft", "energy_above_hull_meV_per_atom": 48, "magnetic_order": "none"}, "notes_on_the_results": {"notes": ["The gap of these bands, 0.57 eV, is well under HSE06's with spin–orbit coupling, 1.27, so a light band's mass is probably too light."], "on_the_method": {"known_error": "These bands' gap is far from HSE06's, which our tests don't cover, and a light band's mass can then be off by a factor of two or more."}}, "run_times": {"this_property": ["r²SCAN+rVV10 single point with band energies, 5 runs (5 atoms, 224 k-points): from 9 s (bands at 320 k-points) to 25 s (bands at 272 k-points) on 16 vCPUs (Intel Xeon), summing to 85 s.", "BoltzTraP2, band interpolation and Boltzmann transport (5 atoms, 2 bands, 804 irreducible k-points): 17 s on 4 vCPUs (AMD EPYC).", "Together these used 24 vCPU-minutes."]}}